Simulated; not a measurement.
{"material": "monolayer α-In₂Se₃ (tetrahedral In down) on TaN(110)", "family": "contacts to monolayer semiconductors", "design": {"channel": "tetra-down-In2Se3", "contact": "TaN", "face": "(110)"}, "system": "monolayer α-In₂Se₃ (tetrahedral In down) on TaN(110)", "channel": "α-In₂Se₃ (tetrahedral In down)", "contact": "TaN", "contact_structure": "rock salt", "contact_face": "(110)", "method": "One unstrained sheet on a slab of the contact, relaxed in r²SCAN+rVV10 by our DFT code, with 0.1 eV of Gaussian smearing, from a structure that the learned potential PET-MAD had chosen and relaxed. The free sheet's HSE06 band edges, with spin–orbit shifts from r²SCAN in VASP, are placed by the electrostatic potential at the sheet's innermost atoms. The values are the cells' weighted mean.", "check_against_measurements": {"summary": "Against published spectra of 18 monolayers on clean conductors (such as those of Bruix et al.), hole barriers were 0.20 eV off (root mean square, and 0.64 at worst), and the change from one channel to another 0.13 eV off, while three monolayer transistors' electron barriers (Xing et al. and Liu et al.) were 0.16 to 0.63 eV under the calculated ones. The change from one contact to another is much less sure: in those spectra it was 0.23 eV off, no better than predicting no change (0.20), and in devices, mostly of thicker flakes that were calculated as one sheet, it was 0.34 eV off against 0.42, a gain that rests on one laboratory's series, with only 5 of 14 large calculated changes measured at half their size or more. One more measured contact gave no result, as its relaxation didn't settle. A later comparison, with one spectrum each of MoSSe, WSSe, PtTe₂, phosphorene, arsenene and PbI₂ (such as that of Sakano et al.), was worse: their hole barriers were 0.38 eV off (0.73 for phosphorene), and a change of channel 0.41 eV, against 0.73 for predicting none. Beyond those, only the dichalcogenides of Mo and W, PtSe₂, InSe and GaSe were compared. The other properties, the metallic compounds and most of the other contacts weren't.", "properties": {"electron barrier": {"bar": "missed, with an error of 0.23 eV in a change of contact in spectra, against 0.20 for predicting no change, though it met the bar in devices and, over all the spectra, for a change of channel", "least_change_taken_as_resolved": "0.45 eV"}, "hole barrier": {"bar": "missed, with an error of 0.23 eV in a change of contact in spectra, against 0.20 for predicting no change, though it met the bar in devices and, over all the spectra, for a change of channel", "least_change_taken_as_resolved": "0.45 eV"}}, "failed": {"a barrier's change between two contacts, against spectra": "an error in a change of 0.23 eV, against a bar of 0.40 and 0.20 for predicting no change, though it beat that against devices"}}, "limits": "This is an ideal, clean and static contact to an undoped sheet, unlike a metal that is evaporated straight onto one. The free sheet's edges are moved rigidly, which leaves out the contact's screening of the gap and the mixing of their states. Barriers read from transistors can be far lower. Only pure Fe, Co and Ni have spin, and no charge density wave is looked for, though a contact's free top layer can relax into one. The sheet can shift one thin slab's work function by up to about 0.3 eV.", "notes": ["its edges are moved with the potential at its middle, so once carriers enter a band that lies on one side, the barriers can be off by about 0.3 eV"], "caution": "Some of these results are doubtful; see the notes after them.", "definitions": "The electron barrier is the sheet's conduction edge less the Fermi level, and the hole barrier the Fermi level less its valence edge. The spacing is between the two facing planes of atoms. The work of separation parts the two without letting either relax.", "free_sheet": {"structure": "α", "lattice_A": [4.028, 4.028], "ionisation_energy_eV": 5.498, "electron_affinity_eV": 3.96}, "values": {"electron_barrier_eV": 0.527, "hole_barrier_eV": 1.011, "work_function_of_slab_underside_eV": 4.307, "vacuum_level_change_on_adding_sheet_eV": 1.136, "rigid_work_of_separation_J_per_m2": 4.426, "spacing_between_outer_planes_A": 2.072}, "cells": [{"contact_thickness": "6 planes", "contact_strains": [0.0442, -0.0112], "area_A2": 112.4, "weight": 0.5, "values": {"electron_barrier_eV": 0.23, "hole_barrier_eV": 1.307, "work_function_of_slab_underside_eV": 4.44, "vacuum_level_change_on_adding_sheet_eV": 0.652, "rigid_work_of_separation_J_per_m2": 4.302, "spacing_between_outer_planes_A": 2.078}, "largest_force_eV_per_A": 0.035, "structure_from_learned_potential": {"cell_A": [[-2.014, 10.465, 0.0], [-10.07, -3.488, 0.0], [0.0, 0.0, 31.162]], "symbols": ["Se", "In", "Se", "In", "Se", "Se", "In", "Se", "In", "Se", "Se", "In", "Se", "In", "Se", "Se", "In", "Se", "In", "Se", "Se", "In", "Se", "In", "Se", "Se", "In", "Se", "In", "Se", "Se", "In", "Se", "In", "Se", "Se", "In", "Se", "In", "Se", "Ta", "Ta", "Ta", "Ta", "Ta", "Ta", "Ta", "Ta", "N", "N", "N", "N", "N", "N", "N", "N", "Ta", "Ta", "Ta", "Ta", "Ta", "Ta", "Ta", "Ta", "N", "N", "N", "N", "N", "N", "N", "N", "Ta", "Ta", "Ta", "Ta", "Ta", "Ta", "Ta", "Ta", "N", "N", "N", "N", "N", "N", "N", "N", "Ta", "Ta", "Ta", "Ta", "Ta", "Ta", "Ta", "Ta", "N", "N", "N", "N", "N", "N", "N", "N", "Ta", "Ta", "Ta", "Ta", "Ta", "Ta", "Ta", "Ta", "N", "N", "N", "N", "N", "N", "N", "N", "Ta", "Ta", "Ta", "Ta", "Ta", "Ta", "Ta", "Ta", "N", "N", "N", "N", "N", "N", "N", "N"], "positions_A": [[-21.097, 8.054, 16.66], [-19.333, 11.049, 19.254], [-19.246, 8.762, 20.409], [-17.098, 8.143, 22.282], [-19.131, 7.255, 23.866], [-20.386, 11.099, 16.673], [-22.188, 13.159, 16.796], [-20.903, 12.587, 20.74], [-19.421, 11.816, 22.944], [-21.404, 10.459, 23.921], [-16.965, 6.79, 16.553], [-14.548, 8.917, 18.19], [-15.047, 9.285, 20.881], [-13.13, 8.138, 22.546], [-15.179, 7.19, 24.013], [-16.464, 9.9, 16.582], [-17.077, 14.013, 18.052], [-17.042, 12.031, 19.676], [-14.982, 11.548, 22.348], [-17.239, 10.594, 23.544], [-19.468, 14.149, 16.619], [-21.086, 16.942, 18.643], [-18.862, 16.206, 20.806], [-17.389, 15.346, 22.872], [-19.343, 14.117, 24.162], [-12.73, 5.47, 16.539], [-10.692, 7.14, 19.356], [-10.973, 9.188, 20.961], [-9.356, 8.318, 23.017], [-11.236, 6.802, 23.963], [-12.024, 8.548, 16.601], [-13.237, 11.386, 18.351], [-13.076, 12.714, 20.637], [-11.158, 11.724, 22.476], [-13.075, 10.508, 23.891], [-15.076, 12.805, 16.626], [-16.945, 16.663, 18.859], [-14.791, 16.45, 20.571], [-13.134, 15.115, 22.299], [-15.271, 13.954, 23.493], [-5.034, -1.752, 14.621], [-9.474, -0.406, 14.646], [-0.362, 0.119, 14.594], [-4.391, 1.322, 14.603], [-8.648, 2.617, 14.626], [-3.602, 4.369, 14.619], [-7.662, 5.597, 14.594], [-2.763, 7.378, 14.579], [-1.52, 3.74, 14.527], [-5.722, 5.03, 14.535], [-6.578, 1.982, 14.493], [-10.798, 3.305, 14.533], [-5.05, 8.098, 14.496], [-10.151, 6.359, 14.549], [-2.355, 0.726, 14.574], [-7.384, -1.067, 14.481], [-5.521, 6.619, 13.112], [-7.842, -2.568, 13.182], [-10.572, 4.873, 13.145], [-2.794, -0.795, 13.12], [-7.086, 0.486, 13.163], [-2.037, 2.272, 13.124], [-6.306, 3.538, 13.126], [-1.252, 5.301, 13.146], [-9.984, -1.864, 13.082], [-4.181, 2.923, 13.084], [-4.953, -0.143, 13.103], [-9.216, 1.18, 13.1], [-3.402, 5.948, 13.088], [-8.465, 4.228, 13.107], [-2.669, 9.017, 13.095], [-7.716, 7.254, 13.146], [-3.524, 4.36, 11.625], [-7.804, 5.668, 11.625], [-8.559, 2.616, 11.625], [-2.769, 7.412, 11.625], [-5.035, -1.744, 11.625], [0.0, 0.0, 11.625], [-4.28, 1.308, 11.625], [-9.314, -0.436, 11.625], [-9.944, 6.322, 11.532], [-2.14, 0.654, 11.532], [-4.909, 8.066, 11.532], [-7.175, -1.09, 11.532], [-1.385, 3.706, 11.532], [-6.419, 1.962, 11.532], [-10.699, 3.27, 11.532], [-5.664, 5.014, 11.532], [-1.762, 2.18, 10.026], [-6.042, 3.488, 10.026], [-6.797, 0.436, 10.026], [-1.007, 5.232, 10.026], [-5.286, 6.54, 10.026], [-10.321, 4.796, 10.026], [-2.517, -0.872, 10.026], [-7.552, -2.616, 10.026], [-8.182, 4.142, 10.024], [-2.392, 8.938, 10.024], [-3.147, 5.886, 10.024], [-7.426, 7.194, 10.024], [-9.692, -1.962, 10.024], [-4.657, -0.218, 10.024], [-8.937, 1.09, 10.024], [-3.902, 2.834, 10.024], [0.0, 0.0, 8.348], [-4.28, 1.308, 8.348], [-5.035, -1.744, 8.348], [-9.314, -0.436, 8.348], [-3.524, 4.36, 8.348], [-8.559, 2.616, 8.348], [-2.769, 7.412, 8.348], [-7.804, 5.668, 8.348], [-6.419, 1.962, 8.551], [-10.699, 3.27, 8.551], [-1.385, 3.706, 8.551], [-5.664, 5.014, 8.551], [-9.944, 6.322, 8.551], [-4.909, 8.066, 8.551], [-7.175, -1.09, 8.551], [-2.14, 0.654, 8.551], [-10.321, 4.796, 7.138], [-2.517, -0.872, 7.138], [-5.286, 6.54, 7.138], [-7.552, -2.616, 7.138], [-1.762, 2.18, 7.138], [-6.797, 0.436, 7.138], [-1.007, 5.232, 7.138], [-6.042, 3.488, 7.138], [-4.657, -0.218, 7.0], [-8.937, 1.09, 7.0], [-9.692, -1.962, 7.0], [-3.902, 2.834, 7.0], [-8.182, 4.142, 7.0], [-3.147, 5.886, 7.0], [-7.426, 7.194, 7.0], [-2.392, 8.938, 7.0]]}, "structure_after_dft": {"cell_A": [[-2.014, 10.465, 0.0], [-10.07, -3.488, 0.0], [0.0, 0.0, 31.162]], "symbols": ["Se", "In", "Se", "In", "Se", "Se", "In", "Se", "In", "Se", "Se", "In", "Se", "In", "Se", "Se", "In", "Se", "In", "Se", "Se", "In", "Se", "In", "Se", "Se", "In", "Se", "In", "Se", "Se", "In", "Se", "In", "Se", "Se", "In", "Se", "In", "Se", "Ta", "Ta", "Ta", "Ta", "Ta", "Ta", "Ta", "Ta", "N", "N", "N", "N", "N", "N", "N", "N", "Ta", "Ta", "Ta", "Ta", "Ta", "Ta", "Ta", "Ta", "N", "N", "N", "N", "N", "N", "N", "N", "Ta", "Ta", "Ta", "Ta", "Ta", "Ta", "Ta", "Ta", "N", "N", "N", "N", "N", "N", "N", "N", "Ta", "Ta", "Ta", "Ta", "Ta", "Ta", "Ta", "Ta", "N", "N", "N", "N", "N", "N", "N", "N", "Ta", "Ta", "Ta", "Ta", "Ta", "Ta", "Ta", "Ta", "N", "N", "N", "N", "N", "N", "N", "N", "Ta", "Ta", "Ta", "Ta", "Ta", "Ta", "Ta", "Ta", "N", "N", "N", "N", "N", "N", "N", "N"], "positions_A": [[-20.986, 8.062, 16.728], [-19.278, 10.984, 19.08], [-19.498, 8.713, 20.241], [-17.436, 8.258, 22.137], [-19.536, 7.475, 23.723], [-20.539, 11.15, 16.668], [-22.267, 13.31, 16.9], [-20.455, 12.877, 20.455], [-19.719, 11.99, 22.81], [-21.717, 10.65, 23.8], [-17.034, 6.838, 16.618], [-14.406, 8.98, 18.137], [-15.275, 9.324, 20.746], [-13.486, 8.314, 22.499], [-15.556, 7.362, 23.959], [-16.443, 9.921, 16.6], [-17.086, 14.071, 18.156], [-16.946, 11.952, 19.586], [-15.329, 11.699, 22.061], [-17.566, 10.705, 23.362], [-19.499, 14.159, 16.694], [-21.283, 16.666, 18.615], [-18.986, 16.358, 20.662], [-17.732, 15.513, 22.823], [-19.752, 14.3, 24.061], [-12.822, 5.522, 16.55], [-10.816, 6.542, 19.626], [-11.174, 8.931, 20.798], [-9.771, 8.503, 23.023], [-11.703, 7.227, 24.265], [-11.903, 8.549, 16.613], [-13.201, 11.479, 18.333], [-13.285, 12.955, 20.478], [-11.504, 11.928, 22.236], [-13.408, 10.742, 23.683], [-15.022, 12.838, 16.693], [-17.078, 16.794, 18.71], [-15.012, 16.199, 20.795], [-13.786, 15.4, 23.01], [-15.827, 13.903, 23.645], [-5.004, -1.732, 14.669], [-9.308, -0.374, 14.672], [-0.226, 0.076, 14.553], [-4.327, 1.297, 14.621], [-8.564, 2.534, 14.628], [-3.494, 4.383, 14.653], [-7.685, 5.675, 14.613], [-2.698, 7.35, 14.631], [-1.546, 3.762, 14.502], [-5.788, 5.056, 14.504], [-6.579, 2.018, 14.476], [-10.815, 3.322, 14.491], [-5.092, 8.124, 14.481], [-10.189, 6.408, 14.576], [-2.327, 0.735, 14.521], [-7.378, -1.052, 14.494], [-5.595, 6.622, 13.08], [-7.881, -2.549, 13.108], [-10.602, 4.904, 13.125], [-2.826, -0.779, 13.11], [-7.116, 0.507, 13.123], [-2.068, 2.282, 13.1], [-6.327, 3.576, 13.091], [-1.309, 5.331, 13.087], [-9.999, -1.802, 13.195], [-4.198, 2.94, 13.215], [-4.976, -0.143, 13.19], [-9.255, 1.179, 13.165], [-3.454, 5.98, 13.2], [-8.468, 4.226, 13.258], [-2.712, 9.0, 13.192], [-7.743, 7.322, 13.224], [-3.524, 4.36, 11.742], [-7.804, 5.668, 11.742], [-8.559, 2.616, 11.742], [-2.769, 7.412, 11.742], [-5.035, -1.744, 11.742], [0.0, 0.0, 11.742], [-4.28, 1.308, 11.742], [-9.314, -0.436, 11.742], [-9.944, 6.322, 11.467], [-2.14, 0.654, 11.467], [-4.909, 8.066, 11.467], [-7.175, -1.09, 11.467], [-1.385, 3.706, 11.467], [-6.419, 1.962, 11.467], [-10.699, 3.27, 11.467], [-5.664, 5.014, 11.467], [-1.762, 2.18, 9.938], [-6.042, 3.488, 9.938], [-6.797, 0.436, 9.938], [-1.007, 5.232, 9.938], [-5.286, 6.54, 9.938], [-10.321, 4.796, 9.938], [-2.517, -0.872, 9.938], [-7.552, -2.616, 9.938], [-8.182, 4.142, 10.136], [-2.392, 8.938, 10.136], [-3.147, 5.886, 10.136], [-7.426, 7.194, 10.136], [-9.692, -1.962, 10.136], [-4.657, -0.218, 10.136], [-8.937, 1.09, 10.136], [-3.902, 2.834, 10.136], [0.0, 0.0, 8.46], [-4.28, 1.308, 8.46], [-5.035, -1.744, 8.46], [-9.314, -0.436, 8.46], [-3.524, 4.36, 8.46], [-8.559, 2.616, 8.46], [-2.769, 7.412, 8.46], [-7.804, 5.668, 8.46], [-6.419, 1.962, 8.413], [-10.699, 3.27, 8.413], [-1.385, 3.706, 8.413], [-5.664, 5.014, 8.413], [-9.944, 6.322, 8.413], [-4.909, 8.066, 8.413], [-7.175, -1.09, 8.413], [-2.14, 0.654, 8.413], [-10.321, 4.796, 7.141], [-2.517, -0.872, 7.141], [-5.286, 6.54, 7.141], [-7.552, -2.616, 7.141], [-1.762, 2.18, 7.141], [-6.797, 0.436, 7.141], [-1.007, 5.232, 7.141], [-6.042, 3.488, 7.141], [-4.657, -0.218, 7.063], [-8.937, 1.09, 7.063], [-9.692, -1.962, 7.063], [-3.902, 2.834, 7.063], [-8.182, 4.142, 7.063], [-3.147, 5.886, 7.063], [-7.426, 7.194, 7.063], [-2.392, 8.938, 7.063]]}}, {"contact_thickness": "7 planes", "contact_strains": [0.0442, -0.0112], "area_A2": 112.4, "weight": 0.5, "values": {"electron_barrier_eV": 0.823, "hole_barrier_eV": 0.715, "work_function_of_slab_underside_eV": 4.174, "vacuum_level_change_on_adding_sheet_eV": 1.621, "rigid_work_of_separation_J_per_m2": 4.55, "spacing_between_outer_planes_A": 2.066}, "largest_force_eV_per_A": 0.026, "structure_from_learned_potential": {"cell_A": [[-2.014, 10.465, 0.0], [-10.07, -3.488, 0.0], [0.0, 0.0, 32.419]], "symbols": ["Se", "In", "Se", "In", "Se", "Se", "In", "Se", "In", "Se", "Se", "In", "Se", "In", "Se", "Se", "In", "Se", "In", "Se", "Se", "In", "Se", "In", "Se", "Se", "In", "Se", "In", "Se", "Se", "In", "Se", "In", "Se", "Se", "In", "Se", "In", "Se", "Ta", "Ta", "Ta", "Ta", "Ta", "Ta", "Ta", "Ta", "N", "N", "N", "N", "N", "N", "N", "N", "Ta", "Ta", "Ta", "Ta", "Ta", "Ta", "Ta", "Ta", "N", "N", "N", "N", "N", "N", "N", "N", "Ta", "Ta", "Ta", "Ta", "Ta", "Ta", "Ta", "Ta", "N", "N", "N", "N", "N", "N", "N", "N", "Ta", "Ta", "Ta", "Ta", "Ta", "Ta", "Ta", "Ta", "N", "N", "N", "N", "N", "N", "N", "N", "Ta", "Ta", "Ta", "Ta", "Ta", "Ta", "Ta", "Ta", "N", "N", "N", "N", "N", "N", "N", "N", "Ta", "Ta", "Ta", "Ta", "Ta", "Ta", "Ta", "Ta", "N", "N", "N", "N", "N", "N", "N", "N", "Ta", "Ta", "Ta", "Ta", "Ta", "Ta", "Ta", "Ta", "N", "N", "N", "N", "N", "N", "N", "N"], "positions_A": [[-17.615, 3.74, 18.159], [-19.409, 5.166, 20.271], [-17.505, 5.288, 22.205], [-15.534, 4.42, 24.213], [-17.541, 2.943, 25.132], [-21.544, 4.967, 18.094], [-18.908, 7.923, 19.62], [-19.89, 8.85, 22.005], [-17.654, 7.684, 23.73], [-19.612, 6.678, 25.238], [-13.328, 2.405, 18.188], [-14.09, 6.25, 19.843], [-13.567, 5.45, 22.478], [-11.577, 4.24, 23.998], [-13.61, 3.035, 25.366], [-16.662, 6.742, 18.089], [-17.297, 10.04, 20.344], [-15.59, 8.944, 22.06], [-13.439, 7.577, 24.192], [-15.701, 6.758, 25.374], [-19.986, 11.067, 18.086], [-17.421, 14.2, 19.841], [-17.73, 12.278, 21.544], [-15.494, 11.167, 23.982], [-17.717, 10.118, 24.864], [-8.977, 1.12, 18.061], [-9.947, 3.813, 20.047], [-9.615, 5.472, 22.026], [-7.758, 4.216, 23.608], [-9.541, 3.042, 25.212], [-12.057, 5.347, 18.132], [-13.425, 8.95, 20.29], [-11.449, 8.82, 22.121], [-9.443, 7.822, 24.089], [-11.372, 6.528, 25.419], [-15.674, 9.725, 18.086], [-13.368, 11.738, 19.802], [-13.79, 12.409, 22.353], [-11.623, 11.192, 23.816], [-13.511, 9.973, 25.295], [-5.062, -1.737, 16.154], [-9.245, -0.464, 16.112], [0.12, -0.03, 16.152], [-4.289, 1.303, 16.139], [-8.536, 2.657, 16.094], [-3.472, 4.329, 16.161], [-7.866, 5.712, 16.147], [-2.65, 7.371, 16.154], [-1.221, 3.66, 16.018], [-5.465, 4.958, 15.95], [-6.238, 1.911, 15.991], [-10.559, 3.208, 16.036], [-4.743, 8.024, 15.974], [-9.817, 6.3, 16.026], [-1.961, 0.595, 15.965], [-7.034, -1.104, 16.001], [-5.029, 6.476, 14.671], [-7.286, -2.677, 14.592], [-10.083, 4.724, 14.594], [-2.206, -0.961, 14.658], [-6.521, 0.356, 14.585], [-1.495, 2.104, 14.662], [-5.758, 3.418, 14.606], [-0.75, 5.138, 14.628], [-9.412, -2.058, 14.628], [-3.61, 2.741, 14.615], [-4.319, -0.329, 14.646], [-8.652, 1.017, 14.635], [-2.88, 5.788, 14.634], [-7.908, 4.088, 14.632], [-2.093, 8.843, 14.617], [-7.156, 7.108, 14.648], [-3.524, 4.36, 13.164], [-7.804, 5.668, 13.164], [-8.559, 2.616, 13.164], [-2.769, 7.412, 13.164], [-5.035, -1.744, 13.164], [0.0, 0.0, 13.164], [-4.28, 1.308, 13.164], [-9.314, -0.436, 13.164], [-9.944, 6.322, 13.024], [-2.14, 0.654, 13.024], [-4.909, 8.066, 13.024], [-7.175, -1.09, 13.024], [-1.385, 3.706, 13.024], [-6.419, 1.962, 13.024], [-10.699, 3.27, 13.024], [-5.664, 5.014, 13.024], [-1.762, 2.18, 11.506], [-6.042, 3.488, 11.506], [-6.797, 0.436, 11.506], [-1.007, 5.232, 11.506], [-5.286, 6.54, 11.506], [-10.321, 4.796, 11.506], [-2.517, -0.872, 11.506], [-7.552, -2.616, 11.506], [-8.182, 4.142, 11.594], [-2.392, 8.938, 11.594], [-3.147, 5.886, 11.594], [-7.426, 7.194, 11.594], [-9.692, -1.962, 11.594], [-4.657, -0.218, 11.594], [-8.937, 1.09, 11.594], [-3.902, 2.834, 11.594], [0.0, 0.0, 10.062], [-4.28, 1.308, 10.062], [-5.035, -1.744, 10.062], [-9.314, -0.436, 10.062], [-3.524, 4.36, 10.062], [-8.559, 2.616, 10.062], [-2.769, 7.412, 10.062], [-7.804, 5.668, 10.062], [-6.419, 1.962, 9.977], [-10.699, 3.27, 9.977], [-1.385, 3.706, 9.977], [-5.664, 5.014, 9.977], [-9.944, 6.322, 9.977], [-4.909, 8.066, 9.977], [-7.175, -1.09, 9.977], [-2.14, 0.654, 9.977], [-10.321, 4.796, 8.352], [-2.517, -0.872, 8.352], [-5.286, 6.54, 8.352], [-7.552, -2.616, 8.352], [-1.762, 2.18, 8.352], [-6.797, 0.436, 8.352], [-1.007, 5.232, 8.352], [-6.042, 3.488, 8.352], [-4.657, -0.218, 8.565], [-8.937, 1.09, 8.565], [-9.692, -1.962, 8.565], [-3.902, 2.834, 8.565], [-8.182, 4.142, 8.565], [-3.147, 5.886, 8.565], [-7.426, 7.194, 8.565], [-2.392, 8.938, 8.565], [-8.559, 2.616, 7.14], [-2.769, 7.412, 7.14], [-3.524, 4.36, 7.14], [-7.804, 5.668, 7.14], [0.0, 0.0, 7.14], [-5.035, -1.744, 7.14], [-9.314, -0.436, 7.14], [-4.28, 1.308, 7.14], [-4.909, 8.066, 7.0], [-7.175, -1.09, 7.0], [-9.944, 6.322, 7.0], [-2.14, 0.654, 7.0], [-6.419, 1.962, 7.0], [-1.385, 3.706, 7.0], [-5.664, 5.014, 7.0], [-10.699, 3.27, 7.0]]}, "structure_after_dft": {"cell_A": [[-2.014, 10.465, 0.0], [-10.07, -3.488, 0.0], [0.0, 0.0, 32.419]], "symbols": ["Se", "In", "Se", "In", "Se", "Se", "In", "Se", "In", "Se", "Se", "In", "Se", "In", "Se", "Se", "In", "Se", "In", "Se", "Se", "In", "Se", "In", "Se", "Se", "In", "Se", "In", "Se", "Se", "In", "Se", "In", "Se", "Se", "In", "Se", "In", "Se", "Ta", "Ta", "Ta", "Ta", "Ta", "Ta", "Ta", "Ta", "N", "N", "N", "N", "N", "N", "N", "N", "Ta", "Ta", "Ta", "Ta", "Ta", "Ta", "Ta", "Ta", "N", "N", "N", "N", "N", "N", "N", "N", "Ta", "Ta", "Ta", "Ta", "Ta", "Ta", "Ta", "Ta", "N", "N", "N", "N", "N", "N", "N", "N", "Ta", "Ta", "Ta", "Ta", "Ta", "Ta", "Ta", "Ta", "N", "N", "N", "N", "N", "N", "N", "N", "Ta", "Ta", "Ta", "Ta", "Ta", "Ta", "Ta", "Ta", "N", "N", "N", "N", "N", "N", "N", "N", "Ta", "Ta", "Ta", "Ta", "Ta", "Ta", "Ta", "Ta", "N", "N", "N", "N", "N", "N", "N", "N", "Ta", "Ta", "Ta", "Ta", "Ta", "Ta", "Ta", "Ta", "N", "N", "N", "N", "N", "N", "N", "N"], "positions_A": [[-17.643, 3.762, 18.194], [-19.696, 4.995, 20.769], [-17.559, 6.108, 22.168], [-16.004, 4.926, 24.129], [-18.113, 3.451, 24.889], [-21.603, 4.98, 18.163], [-18.655, 7.325, 19.547], [-20.355, 9.447, 21.864], [-17.998, 8.026, 24.056], [-20.158, 7.221, 25.337], [-13.376, 2.44, 18.176], [-14.11, 6.321, 19.943], [-13.815, 5.929, 22.675], [-12.203, 4.624, 24.379], [-14.267, 3.3, 25.327], [-16.449, 6.703, 18.085], [-17.879, 9.861, 20.527], [-15.761, 9.291, 22.14], [-14.033, 8.06, 24.381], [-16.125, 7.07, 25.676], [-19.878, 11.035, 18.127], [-17.34, 14.194, 19.754], [-17.964, 12.338, 21.473], [-15.94, 11.571, 23.692], [-18.139, 10.544, 24.812], [-8.877, 1.077, 18.12], [-9.876, 3.914, 19.953], [-9.923, 5.98, 21.566], [-8.135, 4.686, 23.422], [-9.94, 3.626, 25.14], [-12.101, 5.368, 18.153], [-13.757, 9.147, 20.269], [-11.742, 9.228, 22.305], [-10.255, 8.275, 24.455], [-12.041, 6.946, 25.785], [-15.924, 9.801, 18.153], [-13.348, 11.952, 19.848], [-14.128, 12.938, 22.252], [-12.092, 11.753, 23.769], [-13.978, 10.524, 25.255], [-5.04, -1.789, 16.143], [-9.288, -0.489, 16.18], [0.063, 0.03, 16.195], [-4.296, 1.379, 16.155], [-8.484, 2.6, 16.129], [-3.609, 4.34, 16.163], [-7.803, 5.71, 16.181], [-2.752, 7.421, 16.154], [-1.21, 3.655, 15.989], [-5.542, 4.992, 15.987], [-6.284, 1.896, 16.007], [-10.54, 3.207, 16.012], [-4.755, 8.015, 16.015], [-9.793, 6.261, 15.995], [-1.946, 0.587, 15.991], [-7.019, -1.128, 15.993], [-4.989, 6.479, 14.585], [-7.254, -2.7, 14.615], [-10.061, 4.689, 14.625], [-2.248, -0.955, 14.625], [-6.526, 0.348, 14.586], [-1.455, 2.1, 14.632], [-5.766, 3.414, 14.614], [-0.729, 5.157, 14.625], [-9.386, -2.07, 14.683], [-3.599, 2.743, 14.674], [-4.372, -0.295, 14.719], [-8.659, 0.98, 14.708], [-2.86, 5.784, 14.732], [-7.9, 4.083, 14.7], [-2.108, 8.871, 14.712], [-7.127, 7.086, 14.687], [-3.524, 4.36, 13.249], [-7.804, 5.668, 13.249], [-8.559, 2.616, 13.249], [-2.769, 7.412, 13.249], [-5.035, -1.744, 13.249], [0.0, 0.0, 13.249], [-4.28, 1.308, 13.249], [-9.314, -0.436, 13.249], [-9.944, 6.322, 13.008], [-2.14, 0.654, 13.008], [-4.909, 8.066, 13.008], [-7.175, -1.09, 13.008], [-1.385, 3.706, 13.008], [-6.419, 1.962, 13.008], [-10.699, 3.27, 13.008], [-5.664, 5.014, 13.008], [-1.762, 2.18, 11.45], [-6.042, 3.488, 11.45], [-6.797, 0.436, 11.45], [-1.007, 5.232, 11.45], [-5.286, 6.54, 11.45], [-10.321, 4.796, 11.45], [-2.517, -0.872, 11.45], [-7.552, -2.616, 11.45], [-8.182, 4.142, 11.634], [-2.392, 8.938, 11.634], [-3.147, 5.886, 11.634], [-7.426, 7.194, 11.634], [-9.692, -1.962, 11.634], [-4.657, -0.218, 11.634], [-8.937, 1.09, 11.634], [-3.902, 2.834, 11.634], [0.0, 0.0, 10.102], [-4.28, 1.308, 10.102], [-5.035, -1.744, 10.102], [-9.314, -0.436, 10.102], [-3.524, 4.36, 10.102], [-8.559, 2.616, 10.102], [-2.769, 7.412, 10.102], [-7.804, 5.668, 10.102], [-6.419, 1.962, 9.871], [-10.699, 3.27, 9.871], [-1.385, 3.706, 9.871], [-5.664, 5.014, 9.871], [-9.944, 6.322, 9.871], [-4.909, 8.066, 9.871], [-7.175, -1.09, 9.871], [-2.14, 0.654, 9.871], [-10.321, 4.796, 8.248], [-2.517, -0.872, 8.248], [-5.286, 6.54, 8.248], [-7.552, -2.616, 8.248], [-1.762, 2.18, 8.248], [-6.797, 0.436, 8.248], [-1.007, 5.232, 8.248], [-6.042, 3.488, 8.248], [-4.657, -0.218, 8.53], [-8.937, 1.09, 8.53], [-9.692, -1.962, 8.53], [-3.902, 2.834, 8.53], [-8.182, 4.142, 8.53], [-3.147, 5.886, 8.53], [-7.426, 7.194, 8.53], [-2.392, 8.938, 8.53], [-8.559, 2.616, 7.124], [-2.769, 7.412, 7.124], [-3.524, 4.36, 7.124], [-7.804, 5.668, 7.124], [0.0, 0.0, 7.124], [-5.035, -1.744, 7.124], [-9.314, -0.436, 7.124], [-4.28, 1.308, 7.124], [-4.909, 8.066, 6.902], [-7.175, -1.09, 6.902], [-9.944, 6.322, 6.902], [-2.14, 0.654, 6.902], [-6.419, 1.962, 6.902], [-1.385, 3.706, 6.902], [-5.664, 5.014, 6.902], [-10.699, 3.27, 6.902]]}}], "notes_on_the_results": {"notes": ["the sheet is polar, so its ionisation energy and affinity are those of the side that faces the contact; on the free sheet's far side the vacuum level differs from that side's by +1.36 eV, in r²SCAN", "a bond in the sheet has changed by over 10%, so the barriers only say where the free sheet's edges would lie"]}, "run_times": ["starting structure from the learned potential PET-MAD, 2 runs (136 to 152 atoms): 140 to 171 s each on 16 vCPUs (AMD EPYC).", "r²SCAN+rVV10 relaxation in our DFT code, 3 runs (136 to 152 atoms): 838 to 4,645 s each on 60 vCPUs (AMD EPYC, Intel Xeon).", "r²SCAN+rVV10 single point in our DFT code, 2 runs (136 to 152 atoms): 223 to 324 s each on 60 vCPUs (AMD EPYC, Intel Xeon).", "r²SCAN+rVV10 single points on the whole and its two parts in our DFT code, 2 runs (136 to 152 atoms): 328 to 458 s each on 60 vCPUs (Intel Xeon)."]}